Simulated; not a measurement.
{"formula": "Ag4Sn2Se5", "space_group": "R-3m", "property": "band gap", "method": {"name": "HSE06, without phonons or spin–orbit coupling, but for the values that name the coupling", "program": "dft", "known_error": "In our tests HSE06 closed several narrow gaps, of up to 0.3 eV, and an optical one of 0.75 eV. A zero can also be false where the real crystal has a lower symmetry."}, "notes": ["The calculation keeps the crystal's symmetry, so it could miss a gap that needs orbitals or charges to order, or atoms to pair."], "structure": {"cell": {"a": 4.161, "c": 54.595}, "sites": [["Ag", "6c", 0, 0, 0.086], ["Ag", "6c", 0, 0, 0.1845], ["Sn", "6c", 0, 0, 0.3657], ["Se", "3a", 0, 0, 0], ["Se", "6c", 0, 0, 0.1324], ["Se", "6c", 0, 0, 0.2705]], "relaxed_in": "r²SCAN+rVV10", "starting_structure": "a calculated one from the Alexandria database"}, "values": {"band_gap_eV": 0.0, "band_gap_with_spin_orbit_eV": 0.0}, "ground_state": {"method": "r²SCAN+rVV10", "program": "dft", "energy_above_hull_meV_per_atom": 137, "band_gap_eV": 0.0, "band_gap_with_spin_orbit_eV": 0.0, "magnetic_order": "none"}, "notes_on_the_results": {"notes": ["When HSE06 is made self-consistent with spin–orbit coupling, there is still no gap."]}, "run_times": {"this_property": ["HSE06 single point with band energies (11 atoms, 64 k-points, bands at 6 k-points): 54 s on 16 vCPUs (AMD EPYC).", "HSE06 single point (11 atoms, 64 k-points): 20 s on 16 vCPUs (AMD EPYC).", "r²SCAN+SOC single point with band energies (11 atoms, 121 k-points, with a search for the band edges over many further k-points): 19 s on 16 vCPUs (AMD EPYC).", "HSE06+SOC single point with band energies (11 atoms, 64 k-points, bands at 3 k-points): 6.5 min on 32 vCPUs (Intel Xeon).", "r²SCAN single point, 2 runs (11 atoms): 15 s (49 k-points) and 42 s (361 k-points) on 4 vCPUs (Intel Xeon).", "r²SCAN single point with band energies (11 atoms, 196 k-points, bands at 111 k-points): 28 s on 16 vCPUs (Intel Xeon).", "Together these used 4.1 vCPU-hours."]}}